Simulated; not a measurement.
{"formula": "RbCuFe(PO4)2", "space_group": "P2_1/c", "property": "magnetic ground state among collinear orders", "method": {"name": "r²SCAN+U (U = 2.5 eV on Fe)", "program": "dft", "known_error": "On oxides and halides with a U in our tests, it told rightly whether a magnet has a net moment or is an antiferromagnet in 158 of 184, missed measured ordered moments by 0.3 μB on average, and gave an order to 10 of 11 that really have none. Its competing phases and elements may have used any of our builds. Put on one zero, their energies agreed within 0.13 meV per atom in nine of ten, but about one magnetic run in fifty ended in another state."}, "notes": ["The moments are spins alone, and a site's is that within a sphere whose radius is about 0.4 of its atom's shortest bond.", "A label such as O1 counts that element's sites, in the structure's order."], "caution": "Some of these results are doubtful; see the notes after them.", "structure": {"cell": {"a": 8.099, "b": 9.92, "c": 9.229, "beta": 116.34}, "sites": [["Rb", "4e", 0.1572, 0.1348, 0.0752], ["Cu", "4e", 0.4246, 0.1194, 0.5575], ["Fe", "4e", 0.229, 0.6239, 0.2455], ["P", "4e", 0.1219, 0.5883, 0.8577], ["P", "4e", 0.4944, 0.1585, 0.8607], ["O", "4e", 0.0311, 0.51, 0.2466], ["O", "4e", 0.1025, 0.71, 0.7496], ["O", "4e", 0.1066, 0.6313, 0.0101], ["O", "4e", 0.312, 0.5214, 0.9025], ["O", "4e", 0.3406, 0.6101, 0.489], ["O", "4e", 0.3569, 0.2377, 0.8983], ["O", "4e", 0.3946, 0.0374, 0.7448], ["O", "4e", 0.4505, 0.7433, 0.7553]], "relaxed_in": "r²SCAN+U (U = 2.5 eV on Fe)", "starting_structure": "a measured one from the Crystallography Open Database"}, "values": {"magnetic_order": "antiferromagnetic", "kind_of_order_is_decided_in_this_method": true, "net_moment_μB_per_formula_unit": 0.0, "site_moments_μB": {"Cu": [0.68, -0.68], "Fe": [4.03, -4.03], "O1": [0.08, -0.08], "O2": [0.08, -0.08], "O3": [0.08, -0.08], "O4": [0.05, -0.05], "O5": [0.06, -0.06], "O6": [0.04, -0.04], "O8": [0.03, -0.03]}, "list_of_orders": [{"order": "the ground state's order (spins opposed in all of the Cu–Cu pairs at 3.06 Å, all of the Cu–Fe pairs at 3.62 Å and half at 4.76 Å)", "energy_meV_per_magnetic_atom": -24}, {"order": "spins opposed in none of the Cu–Cu pairs at 3.06 Å, all of the Cu–Fe pairs at 3.62 Å and half at 4.76 Å", "energy_meV_per_magnetic_atom": -23}, {"order": "spins opposed in all of the Cu–Cu pairs at 3.06 Å, all of the Cu–Fe pairs at 3.62 Å and none at 4.76 Å", "energy_meV_per_magnetic_atom": -20}, {"order": "Cu opposed to Fe (spins opposed in none of the Cu–Cu pairs at 3.06 Å, all of the Cu–Fe pairs at 3.62 Å and all at 4.76 Å)", "energy_meV_per_magnetic_atom": -17.0}, {"order": "parallel spins", "energy_meV_per_magnetic_atom": 0}]}, "ground_state": {"method": "r²SCAN+U", "program": "dft", "energy_above_hull_meV_per_atom": 0}, "notes_on_the_results": {"notes": ["By their coarse meshes of k-points, the list's energies can be several meV off.", "Spins are opposed in all of the Cu–Cu pairs at 3.06 Å and in all of the Cu–Fe pairs at 3.62 Å.", "This is the lowest state found from 23 collinear starts. The list's distances and energies, per Cu or Fe atom, are from rougher runs with fewer k-points, on the structure relaxed from parallel spins. With the two compared states relaxed and with the full k-points, this state lies 25 meV per Cu or Fe atom below parallel spins. The list leaves out further states, from −18.8 up.", "The crystal has moments on Cu, which has no U, and in our tests on such compounds the gap in r²SCAN+U was typically a third of HSE06's."]}}